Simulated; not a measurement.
{"step": "RuO(acac)* → Ru(acac)* + O*", "abbreviations": {"acac": "acetylacetonate, C5H7O2"}, "face": "Ru(10-11)", "about": "Part of a network of reactions for the thermal atomic layer deposition of Ru on itself. The slab was cut from the crystal at rev-vdW-DF2's lattice (a = 2.711, c = 4.276 Å), and is 6.5 Å thick, with its lowest 50% of atoms held. In rev-vdW-DF2 its surface energy is 10% above that of the lowest face that was tried, (0001). In rev-vdW-DF2's tests of this slab with Cl, CO and an adatom, a finer k-mesh than the energies' moved an energy of adsorption by up to 0.02 eV (1.0%), a wider cell (where the site was the same) by 0.008 eV (0.4%), and more held layers by 0.09 eV (4.8%), where the percentages are of those energies' mean size.", "method": "Plane-wave PAW DFT in our DFT code. rev-vdW-DF2 made the structures and vibrations, from starts that learned potentials proposed, and r²SCAN+rVV10, optB88-vdW and RPBE are single points on those structures. optB88-vdW is close kin to rev-vdW-DF2, so their agreement shows little, and RPBE has no dispersion, so it binds large fragments too weakly. A star marks what is adsorbed. Each fragment is alone in its cell on a clean face, where a film that grows is crowded and rough. Energies are electronic, with no zero-point energy unless they say so. The slab is Ru56, with its lowest 28 atoms held, in a cell of 0.93 nm² by 27.5 Å, with a dipole correction. Its k-mesh is 2×2 shifted for structures and 3×3 for energies, which are extrapolated from a Gaussian smearing of 0.2 eV. Each energy had a search for lower electronic states. rev-vdW-DF2's also tested for a magnet, and the other methods have spin only where it found one. Wavenumbers are with the slab held still, so by the reduced mass the stretch of a bond to one of its atoms is too low, by up to about half where that atom is much the lighter. Reactants and products are each at their lowest found, and apart, from runs that aren't among those timed here. Atoms count as bonded within 1.22 times the sum of their covalent radii plus 0.1 Å, and hollows of different stacking aren't told apart.", "search": "The learned potential PET-MAD began 18 scans and 40 guesses with the bonds half made, and refined the lowest, which it also tried at 24 other places. Another learned potential climbed from 32 copies of the lowest tops. DFT tried 3 of the lowest paths, and a lower one may exist. Moves between sites and conformers are taken to be faster than the step. One calculator jumped between all these structures, which is the likely cause of any warning on its trajectory's energy.", "known_errors": ["Against 15 barriers of small molecules on Ru, Rh, Ir and NiAl, derived from measurements (three are those of functionals that match molecular beams, one of them RPBE), the mean absolute error was 0.41 eV (46% of the mean size) in rev-vdW-DF2, 0.50 (55%) in r²SCAN+rVV10, 0.35 (39%) in optB88-vdW and 0.16 (18%) in RPBE. On average rev-vdW-DF2 put the 7 from the gas 0.56 eV (77%) too low, the 5 splittings on the surface 0.29 eV (31%) too low and the 3 recombinations 0.28 eV (22%) too high. In rev-vdW-DF2, 29 differences between them of over 0.2 eV (0.87 on average) were 58% off, and 86% had the right sign. So rev-vdW-DF2 missed our pass mark (0.2 eV and 25%, with differences under 50% off and 85% right in sign). RPBE met it. Trends between faces are barely tested. No measured case had a halogen, a precursor or a large ligand, or was on Mo or a silicide.", "In all 26 whole reactions that were checked against tabulated enthalpies (of metal halides, carbonyls and RuO₄), all four methods put the way from the gaseous precursor to the film too far uphill, by a mean 1.6 to 1.9 eV a molecule (47% to 57% of the mean size). Their spread doesn't show this error, and how it's shared among the steps is unknown.", "A random 162 steps were searched again on PET-MAD alone, about three times as hard and from another seed. In rev-vdW-DF2 its top was over 0.1 eV lower (about 14% of a typical barrier) in 24, and that much higher in 11. Only 10 of the lower ones were converged saddles that lead to the products, and those were at most 0.5 eV lower.", "As a test of the program alone, VASP made r²SCAN+rVV10 single points on the same structures for 1099 steps of smaller fragments without spin. Its barriers differed from our DFT code's by a mean 0.004 eV (0.6% of their mean size), and by at most 0.03."], "outcome": "The top is a saddle that was converged on DFT's forces, with a negative curvature along its mode. DFT relaxations from its two sides gave the structures before and after it. Those could stop at 0.05 eV/Å, so either may be a shelf and no true minimum.", "top_above_the_reactants_eV": {"rev-vdW-DF2": 0.38, "r²SCAN+rVV10": 0.42, "optB88-vdW": 0.38, "RPBE": 0.3, "range": "0.12 eV, 32% of their mean size (0.04 eV without RPBE)"}, "reaction_energy_eV": {"rev-vdW-DF2": -0.2, "r²SCAN+rVV10": -0.17, "optB88-vdW": -0.25, "RPBE": -0.36, "range": "0.19 eV, 78% of their mean size (0.08 eV without RPBE)", "signs": "agree"}, "rates": {"about": "By transition-state theory, at kT/h over the highest in free energy of the top and the two sides, with no tunnelling, diffusion or count of equivalent paths. Where two fragments meet, a constant is per site, and is to be multiplied by both coverages. The adsorbate's atoms vibrate harmonically on a rigid slab, with imaginary modes and those under 50 cm⁻¹ raised to that, which understates the entropy of what is loosely bound.", "°C": [200, 300, 400], "forward": {"rev-vdW-DF2_zero_point_change_to_the_top_eV": -0.04, "rev-vdW-DF2_prefactor_over_the_top_at_300_°C_per_s": "1.1e+13", "log10_rate_constant_per_s": {"rev-vdW-DF2": [9.3, 10.0, 10.5], "r²SCAN+rVV10": [9.0, 9.7, 10.2], "optB88-vdW": [9.4, 10.1, 10.5], "RPBE": [10.3, 10.8, 11.1], "range": [1.3, 1.1, 0.9], "range_without_RPBE": [0.4, 0.4, 0.3]}}, "backward": {"rev-vdW-DF2_zero_point_change_to_the_top_eV": -0.03, "rev-vdW-DF2_prefactor_over_the_top_at_300_°C_per_s": "3.4e+12", "log10_rate_constant_per_s": {"rev-vdW-DF2": [6.7, 7.7, 8.4], "r²SCAN+rVV10": [6.6, 7.7, 8.4], "optB88-vdW": [6.2, 7.3, 8.1], "RPBE": [5.9, 7.0, 7.9], "range": [0.8, 0.7, 0.5], "range_without_RPBE": [0.5, 0.4, 0.3]}}}, "in_rev-vdW-DF2": {"apart": {"RuO(acac)*": "Ru to 4 Ru; C to 1 Ru (×3); O to 1 Ru; O to 2 Ru (×2)", "Ru(acac)*": "Ru to 4 Ru; C to 1 Ru (×2); O to 2 Ru", "O*": "O to 3 Ru"}, "along_the_path": {"before": {"eV_against_the_top_on_the_structures_mesh": -0.25, "parting_Ru1–O16_Å": 2.05, "bonded": "Ru to 4 Ru; C to 1 Ru (×2); O to 1 Ru; O to 2 Ru"}, "top": {"eV_against_the_top_on_the_structures_mesh": 0.0, "parting_Ru1–O16_Å": 2.61, "bonded": "Ru to 4 Ru; C to 1 Ru (×2); O to 1 Ru; O to 3 Ru"}, "after": {"eV_against_the_top_on_the_structures_mesh": -0.08, "parting_Ru1–O16_Å": 3.09, "bonded": "Ru to 4 Ru; C to 1 Ru (×2); O to 1 Ru; O to 3 Ru"}}, "at_the_top": {"bonds_to_the_slab_Å": {"Ru1–Ru(s)": [2.54, 2.57, 2.57, 2.6], "C8–Ru(s)": [2.2], "C10–Ru(s)": [2.19], "O15–Ru(s)": [2.06], "O16–Ru(s)": [2.0, 2.02, 2.27]}, "own_bonds_Å": {"C2–C6": 1.5, "Ru1–O7": 2.08, "C6–O7": 1.28, "C6–C8": 1.46, "C8–C10": 1.5, "C10–C11": 1.52, "Ru1–O15": 2.03, "C10–O15": 1.44}, "bader_charge_e": -1.21, "bader_charges_e": {"Ru1": 0.6, "C2": -0.0, "C6": 0.76, "O7": -1.07, "C8": -0.19, "C10": 0.32, "C11": 0.03, "O15": -0.92, "O16": -0.88}, "work_function_eV": {"clean": 5.2, "with_it": 4.48}, "d_band_centre_of_the_bonded_atoms_when_clean_eV": -1.38, "largest_move_of_a_slab_atom_Å": 0.15, "wavenumbers_cm-1": "153i 64 86 107 114 123 150 174 183 209 251 260 285 318 329 363 409 430 516 519 548 576 654 753 824 913 942 971 982 1002 1037 1124 1149 1288 1336 1339 1385 1411 1413 1419 1433 2751 2898 2904 2960 2984 3017 3041", "structure_Å": "Ru1 0.00 0.00 1.59; C2 -1.66 -3.47 3.28; H3 -2.21 -3.42 4.23; H4 -0.67 -3.91 3.47; H5 -2.24 -4.13 2.60; C6 -1.53 -2.09 2.71; O7 -0.48 -1.43 3.02; C8 -2.61 -1.54 1.90; H9 -3.52 -2.19 1.95; C10 -2.98 -0.08 1.85; C11 -4.03 0.35 2.87; H12 -3.62 0.22 3.89; H13 -4.29 1.41 2.72; H14 -4.94 -0.25 2.77; O15 -1.83 0.77 1.99; O16 2.33 -1.14 1.33; Ru(s) 1.17 1.37 -0.24; Ru(s) 1.17 -1.37 -0.29; Ru(s) -1.43 1.46 0.09; Ru(s) -1.42 -1.49 0.05; Ru(s) -3.65 0.03 -0.23; Ru(s) 3.38 -2.69 0.04; Ru(s) 3.41 -0.02 0.04"}}, "run_times": ["a search for a fragment's poses with the learned potential PET-MAD (72 atoms): 573 s on 16 vCPUs (Intel Xeon).", "a search for a step's saddles with the learned potential PET-MAD (72 atoms): 1,441 s on 16 vCPUs (Intel Xeon).", "rev-vdW-DF2 search for a saddle and its ends in our DFT code, with the learned potential PET-MAD choosing the steps (72 atoms): 776 s on 16 vCPUs (AMD EPYC).", "rev-vdW-DF2 relaxation of a slab in our DFT code (56 atoms): 27 s on 16 vCPUs (AMD EPYC).", "rev-vdW-DF2 single point on a slab in our DFT code, with a search for lower electronic states, 3 runs (56 to 72 atoms): 24 to 1,041 s each on 16 vCPUs (Intel Xeon).", "r²SCAN+rVV10 single point on a slab in our DFT code, with a search for lower electronic states, 2 runs (56 to 72 atoms): 128 to 245 s each on 16 vCPUs (AMD EPYC).", "optB88-vdW single point on a slab in our DFT code, with a search for lower electronic states, 2 runs (56 to 72 atoms): 38 to 43 s each on 16 vCPUs (AMD EPYC).", "RPBE single point on a slab in our DFT code, with a search for lower electronic states, 2 runs (56 to 72 atoms): 32 to 95 s each on 16 vCPUs (AMD EPYC, Intel Xeon).", "searches for saddles and their ends with a learned potential, and not DFT (72 atoms): 29 s on one shared H100.", "rev-vdW-DF2 force constants of an adsorbate by finite differences in our DFT code, 3 runs (72 atoms): 569 to 1,028 s each on 16 vCPUs (Intel Xeon)."]}